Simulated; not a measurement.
{"formula": "Hg2(AsO4)F", "space_group": "C2/c", "property": "point defect", "of": {"defect": "La on Hg's site", "site": ["Hg", "8f", 0.0527, 0.2473, 0.4868]}, "method": {"name": "r²SCAN supercell at one k-point, searched from several starting structures in PBEsol, relaxed in VASP, given its energies by single points in our DFT code, corrected for its size, and set against HSE06's band edges", "program": "VASP 6.6.1 for the supercells' structures, with our DFT code for their energies, our DFT code for the band edges and the permittivity, and pydefect 0.10.1 for the correction", "known_error": "Twenty donors' levels were 0.15 eV from measured ones on average, but the seven deeper than 0.1 eV were 0.4 off and the worst 1.4; formation energies were 0.5 eV off for Schottky and Frenkel pairs, nearly all in halides, and a like calculation of neutral oxygen vacancies was 0.8 eV off. All those tests but the oxygen vacancies' had VASP's energies for the supercells, and not our DFT code's. The cells weren't relaxed again in our DFT code, which would usually change the energies only slightly."}, "notes": ["Charges from +1 to −1 were calculated, in a supercell of 96 atoms whose images lie 11.8 Å apart. There, at one mean-value k-point, away from Γ, VASP relaxed eleven defect structures with PBEsol, and then, with r²SCAN, the best at each charge that the defect held. A relaxation stops, often at its first step in the second functional, once it is predicted to gain under 4 meV more in the first or 8 meV in the second, and that gain is counted. One that runs out of steps may have up to 50 meV left. The size correction (after Kumagai and Oba) uses a static permittivity of 10.7 to 15.9 by axis. Of two sites it is on the one that is lowest at a charge of +1, by 0.19 eV in PBEsol. Its other charges were started only there, and on another site its levels may differ.", "Only the nearest neighbours are listed, so longer bonds may be left out.", "The remaining notes are on the crystal's structure and ground state.", "The gap in r²SCAN is typically 20 to 30% too narrow, by our tests."], "caution": "Some of these results are doubtful; see the notes after them.", "values": {"host_band_gap_eV": 2.21, "stable_charges": [1, 0], "further_charges_may_be_stable": true, "transition_levels": [{"charges": "+1/0", "above_valence_band_eV": 2.18, "below_conduction_band_eV": 0.03, "kind": "shallow donor"}], "formation_energy_with_fermi_level_at_valence_band_top_eV": {"+1": -0.4, "0": 1.78}, "formation_energy_with_fermi_level_in_mid_gap_eV": 0.7, "growth_for_these_energies": {"chemical_potentials_from_elements_at_0_K_eV": {"La": -11.2, "Hg": -0.44}, "in_equilibrium_with": ["solid Hg₃(AsO₄)₂ from the Materials Project", "solid HgF from the Materials Project", "solid LaF₃ from the Materials Project", "solid HgAs₂O₆ from the Materials Project"]}}, "structure": {"cell": {"a": 14.915, "b": 6.748, "c": 11.815, "beta": 124.04}, "sites": [["Hg", "8f", 0.0527, 0.2473, 0.4868], ["Hg", "8f", 0.1518, 0.3871, 0.8414], ["As", "8f", 0.1777, 0.1076, 0.3053], ["O", "8f", 0.0852, 0.0593, 0.1381], ["O", "8f", 0.1358, 0.2995, 0.3575], ["O", "8f", 0.1878, 0.0847, 0.904], ["O", "8f", 0.2034, 0.3414, 0.6752], ["F", "8f", 0.0124, 0.4147, 0.8913]], "relaxed_in": "r²SCAN", "starting_structure": "a guess, made by putting other elements into another crystal's structure, and relaxing or resizing it with learned potentials"}, "ground_state": {"method": "r²SCAN", "program": "our DFT code", "energy_above_hull_meV_per_atom": 0, "magnetic_order": "none"}, "notes_on_the_results": {"notes": ["Aligned by the mean electrostatic potential, HSE06's valence-band top lies 0.70 eV below r²SCAN's, and its conduction-band bottom 0.39 eV above r²SCAN's, whose gap is 1.11 eV with the supercell's settings. These values leave out spin–orbit coupling, which narrows the ground state's gap by 0.05 eV. Unless it is said below, a deep level stays put while those edges move, so its depth changes by that edge's shift.", "The formation energies and levels are from single points in our DFT code with r²SCAN, at the same k-point, on the structures that VASP relaxed: the perfect cell's and the defect's at a charge of +1. The elements' energies are our DFT code's too, as the chemical potentials are. The structures, the spins, the orbitals that decide which states count and the band masses are VASP's. So are r²SCAN's own gap and band edges above.", "The level (+1/0) is shallow: no deeper state of its electron was found by a search that began in PBEsol, and a hydrogen-like model with a calculated band mass of 0.33 free-electron masses binds it by roughly 0.03 eV.", "At a charge of +1, it has 2 F at 2.31 to 2.35 Å and 5 O at 2.39 to 2.79 Å, where Hg had 4 O at 2.15 to 2.60 Å and 2 F at 2.42 to 2.46 Å.", "By these energies the crystal can't form from F₂ and O₂ at 1000 K and 1 bar (−1.09 eV for F and −1.10 eV for O), so the growth that needs the least of those gases is taken, whether or not it is the best.", "Where La has a partly filled d or f shell, its levels are less sure, since r²SCAN misplaces such a shell. At a charge of −1 the extra electrons spread widely from each of the search's usual starting structures that settled in PBEsol, whose conduction band lies too low. So four distorted starting structures were relaxed again at a k-point where that band lies 0.75 eV higher. None gave a settled structure with those electrons localised in the gap. A DX centre isn't ruled out.", "With the Fermi level less than 0.40 eV above the valence-band top its energy is below zero, so it would form until it had pushed the Fermi level back."]}, "run_times": {"this_property": ["Our DFT code, r²SCAN single point (32 atoms, 24 k-points): 27 s on 4 vCPUs (Intel Xeon).", "Our DFT code, r²SCAN single point (32 atoms, 72 k-points): 18 s on 16 vCPUs (Intel Xeon).", "Our DFT code, HSE06 single point with band energies (32 atoms, 45 k-points, bands at 1 k-point): 8.7 min on 32 vCPUs (Intel Xeon).", "Our DFT code, r²SCAN single point with band energies (32 atoms, 45 k-points, bands at 4 k-points): 13 s on 16 vCPUs (AMD EPYC).", "Our DFT code, r²SCAN DFPT Γ-point phonons, permittivity and Born charges with their ground state (32 atoms, 60 k-points, further k-points of its own for the field's response): 14 min on 16 vCPUs (Intel Xeon).", "pydefect, finite-size charge corrections, 10 runs: 2 to 3 s each on 4 vCPUs, summing to 21 s.", "Our DFT code, r²SCAN single point, 2 runs (96 atoms, 1 k-point): 22 s and 3.0 min (charged cell) on 4 vCPUs.", "Its runs, timed or not, include those on the perfect crystal, and any on an element, but not those behind its hull of competing phases."]}}